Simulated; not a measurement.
{"formula": "LaNbO4", "space_group": "I4_1/a", "property": "relaxed structure and formation energy", "method": {"name": "r²SCAN", "program": "dft", "known_error": "On oxides and halides in our tests, it missed measured formation enthalpies by 0.07 eV per atom and volumes by 1% on average."}, "notes": ["A learned potential took the relaxation's first steps, and DFT finished it. No distortion of lower symmetry was looked for, except any that an order of spins or orbitals brings, so the crystal may be unstable against one.", "The hull is built from a list of measured and predicted phases of these elements, in the same method. Most of those were relaxed by a learned potential and then loosely by DFT, which in a few left the potential's cell as it was.", "In our tests the cohesive energies of 22 transition metals missed by 0.4 eV per atom on average, and a compound carries its elements' errors in proportion.", "The formation energy is relative to double hcp La, bcc Nb and O₂ molecules.", "In a wide-gap oxide of Ti, V, Nb, Ta, Mo or W, the gap in r²SCAN is typically 0 to 15% below the measured edge of absorption, by our tests."], "caution": "Some of these results are doubtful; see the notes after them.", "values": {"formation_energy_eV_per_atom": -3.424, "energy_above_hull_meV_per_atom": 0, "cohesive_energy_eV_per_atom": 7.05, "band_gap_eV": 4.68, "gap_is_direct": false, "least_direct_gap_eV": 4.76, "density_g_per_cm3": 5.78, "volume_Å3_per_atom": 14.16, "magnetic_order": "none", "dimensions_of_bonding": 3, "is_polar": false, "nearest_neighbours_Å": {"Nb–O": 1.87, "La–O": 2.51}, "neighbours": {"La": "8 O at 2.51 Å [LaO₈ triangular dodecahedron]", "Nb": "4 O at 1.87 Å [NbO₄ tetrahedron, angles 107 to 115°]", "O": "1 Nb at 1.87 Å and 2 La at 2.51 Å"}, "shortest_distances_of_other_pairs_Å": {"La–Nb": 3.82, "La–La": 3.97, "Nb–Nb": 3.97}, "lowest_mixture_of_other_formulas": [{"formula": "LaNb3O9", "space_group": "P2_1/m", "share_of_atoms": 0.542, "formation_energy_eV_per_atom": -3.14, "structure_is_from": "Alexandria"}, {"formula": "La3NbO7", "space_group": "Pnma", "share_of_atoms": 0.458, "formation_energy_eV_per_atom": -3.578, "structure_is_from": "the Materials Project"}], "energy_above_that_mixture_meV_per_atom": -83}, "measured": ["The measured melting point is about 1920 K (quoted by Takebuchi et al., 2026).", "Measured on LaNbO4 (monoclinic fergusonite, C2/c): band gap 4.35 eV (powder, UV-vis diffuse reflectance).", "Measured on LaNbO4 (monoclinic, C2/c): density 5.906 g/cm³ (powder, X-ray density, XRD unit cell).", "Measured on LaNbO4 (C2/c): optical gap 4.35 eV (from a fit that allows for excitons, at an unstated temperature, by diffuse reflectance, on a powder).", "Measured on LaNbO4 (C2/c): volume 13.95 Å³/atom (diffraction).", "Measured on LaNbO4 (C2/c): volume 13.85 Å³/atom (diffraction)."], "structure": {"origin_choice": 2, "cell": {"a": 5.406, "c": 11.625}, "sites": [["La", "4a", 0, 0.25, 0.125], ["Nb", "4b", 0, 0.25, 0.625], ["O", "16f", 0.1609, 0.0067, 0.7109]], "relaxed_in": "r²SCAN", "before_relaxation": {"source": "a calculated one from the Materials Project", "space_group": "I4_1/a", "origin_choice": 2, "cell": {"a": 5.42, "c": 11.606}, "sites": [["La", "4a", 0, 0.25, 0.125], ["Nb", "4b", 0, 0.25, 0.625], ["O", "16f", 0.1648, 0.0062, 0.7126]]}}, "notes_on_the_results": {"notes": ["In a separate calculation of its elastic constants at 0 K, a strain lowered the structure's energy, so it came out mechanically unstable. These values are for it undistorted.", "Another structure of this formula, a measured one (COD 1525401) in space group C2/c, is level with the crystal, and its volume is about 2% smaller.", "The relaxed crystal is itself among the listed phases, one from the Materials Project, and the Materials Project or the COD lists a sample in its space group.", "No moments survive from a start with parallel spins.", "The band gap is indirect, from a point near k = (0.02, 0.34, 1) to a point near k = (0.42, 0.51, 0.34). The least direct gap lies at the zone-boundary point k = (0, 0, 1). Here k is in the reciprocal axes of the conventional cell."]}, "run_times": {"relaxation_and_ground_state": ["r²SCAN single point, 2 runs (12 atoms): 9 s (75 k-points, spin-polarised) and 9 s (245 k-points) on 4 vCPUs (AMD EPYC).", "r²SCAN relaxation (12 atoms, 75 k-points, 7 steps): 19 s on 4 vCPUs (AMD EPYC).", "r²SCAN single point with band energies, 2 runs (12 atoms, 75 k-points): 5 s (bands at 34 k-points) and 7 s (bands at 82 k-points) on 4 vCPUs (AMD EPYC).", "Together these used 3.3 vCPU-minutes."]}}